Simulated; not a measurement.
{"formula": "Eu2Pt3CuSi4", "space_group": "P-4m2", "property": "Mössbauer parameters", "of": {"nucleus": "151Eu"}, "method": {"name": "r²SCAN", "program": "dft", "known_error": "In our tests its isomer shifts missed 26 measured ones by 1.3 mm/s on average, of a range of 14."}, "notes": ["The parameters are for atoms at rest. Velocities are for the γ ray of 21.54 keV. The coupling is eQVzz, for the ground level's tabulated quadrupole moment Q of +903 mb (Stone, IAEA, INDC(NDS)-0833, 2021).", "The isomer shift is against EuF₃, from the density at the nucleus by a straight line that is fitted to the measured shifts of 26 sites. It spreads the shifts of Eu(II) about half as widely again as they are measured. For Eu(III) it has held only in oxides and a fluoride. Beside Cl and Br, r²SCAN left that ion partly divalent, and its shift 4 mm/s too low. We haven't compared this nucleus's calculated couplings with measured ones.", "Spin–orbit coupling is left out, which can move the gradients at and beside Eu and Pt. In our tests it moved some heavy elements' by next to nothing, and Bi's in Bi₂Se₃ by over half.", "The gradients are those of the magnetic state, whose order, uneven filling of the orbitals or slight distortion can give a site a gradient or an asymmetry that the structure's symmetry forbids.", "In a metal, Eu that is really trivalent or of intermediate valence can come out too nearly divalent, with a shift that is several mm/s too low.", "The remaining notes are on the crystal's structure and ground state.", "r²SCAN puts Eu's filled 4f levels too high, which narrows the gap of a compound of divalent Eu or closes it, and its volume can be 5% too small. It also binds trivalent Eu too weakly, by about 0.6 eV for each Eu atom beyond its usual error, in our test against measurement.", "r²SCAN can choose the wrong magnetic order in a metal."], "caution": "The crystal's structure or ground state is in some doubt; see the notes after the results.", "values": {"sites": {"Eu": {"isomer_shift_mm_per_s": -7.6, "quadrupole_coupling_mm_per_s": 8.7, "Vzz_1e21_V_per_m2": 6.92, "asymmetry": 0.66, "Vzz_axis": "along c"}}}, "structure": {"cell": {"a": 4.223, "c": 9.845}, "sites": [["Eu", "2g", 0, 0.5, 0.2501], ["Pt", "1a", 0, 0, 0], ["Pt", "2g", 0, 0.5, 0.6234], ["Cu", "1b", 0.5, 0.5, 0], ["Si", "1c", 0.5, 0.5, 0.5], ["Si", "1d", 0, 0, 0.5], ["Si", "2g", 0, 0.5, 0.871]], "relaxed_in": "r²SCAN", "starting_structure": "a guess, made by putting other elements into another crystal's structure, and relaxing or resizing it with learned potentials"}, "ground_state": {"method": "r²SCAN", "program": "dft", "energy_above_hull_meV_per_atom": 0, "magnetic_order": "antiferromagnetic"}, "notes_on_the_results": {"notes": ["No hyperfine field is given, since in our tests at Eu and Gd its contact part was 3 to 8 times the whole measured field.", "The remaining notes are on the crystal's structure and ground state.", "Spin–orbit coupling takes the ground state's density of states at the Fermi level from 0.63 to 0.80 per eV per atom. So large a change may come from a sharp peak, and is then unreliable."]}, "run_times": {"this_property": ["r²SCAN single point with electric field gradients, 2 runs (20 atoms, spin-polarised): 3.9 min (294 k-points) and 6.4 min (576 k-points) on 16 vCPUs (Intel Xeon)."]}}